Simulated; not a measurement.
{"formula": "Sr7CaMnFe7O24", "space_group": "R3m", "property": "electric field gradients and quadrupole couplings", "method": {"name": "r²SCAN+U (U = 1.7 eV on Mn and 2.5 eV on Fe)", "program": "dft", "known_error": "In our tests on 74 crystals, none a known magnet or with a U, 83 quadrupole couplings lay typically 10% from the measured ones, but small ones can be far off, and in four salts with nearly degenerate d orbitals Fe's Mössbauer splittings were mostly 1.6 to 3 times too large."}, "notes": ["The gradients are for atoms at rest. Vzz is the tensor's principal value of largest size. A coupling is the size of eQVzz/h, for the isotope's tabulated quadrupole moment Q (Stone, IAEA, INDC(NDS)-0833, 2021). A site's number counts its element's sites in the structure's order.", "The gradients are those of the magnetic state, whose order, uneven filling of the orbitals or slight distortion can give a site a gradient or an asymmetry that the structure's symmetry forbids. Where it makes a site's atoms differ, the largest is given. An NQR line leaves out the hyperfine field of that order, which would split it.", "The remaining notes are on the crystal's structure and ground state.", "r²SCAN+U can choose the wrong magnetic order, or give one to a crystal that really has none."], "caution": "Some of these results are doubtful; see the notes after them.", "structure": {"cell": {"a": 10.853, "c": 13.292}, "sites": [["Sr", "3a", 0, 0, 0], ["Sr", "9b", 0.1663, 0.8337, 0.3326], ["Sr", "9b", 0.1671, 0.8329, 0.833], ["Ca", "3a", 0, 0, 0.4971], ["Mn", "3a", 0, 0, 0.2501], ["Fe", "3a", 0, 0, 0.7486], ["Fe", "9b", 0.1661, 0.8339, 0.5826], ["Fe", "9b", 0.1671, 0.8329, 0.083], ["O", "9b", 0.0833, 0.9167, 0.167], ["O", "9b", 0.0827, 0.9173, 0.6645], ["O", "9b", 0.2496, 0.7504, 0.4992], ["O", "9b", 0.2513, 0.7487, 0.0012], ["O", "18c", 0.0015, 0.2483, 0.5003], ["O", "18c", 0.0834, 0.4152, 0.6653]], "relaxed_in": "r²SCAN+U (U = 1.7 eV on Mn and 2.5 eV on Fe)", "starting_structure": "a calculated one from the Materials Project"}, "values": {"sites": {"Sr1": {"Vzz_1e21_V_per_m2": -0.17, "asymmetry": 0.0, "isotope": "87Sr", "quadrupole_coupling_size_MHz": 1.23, "highest_NQR_line_MHz": 0.204}, "Sr2": {"Vzz_1e21_V_per_m2": -0.35, "asymmetry": 0.41, "isotope": "87Sr", "quadrupole_coupling_size_MHz": 2.61, "highest_NQR_line_MHz": 0.429}, "Sr3": {"Vzz_1e21_V_per_m2": -0.65, "asymmetry": 0.16, "isotope": "87Sr", "quadrupole_coupling_size_MHz": 4.76, "highest_NQR_line_MHz": 0.792}, "Ca": {"Vzz_1e21_V_per_m2": -0.1, "asymmetry": 0.0, "isotope": "43Ca", "quadrupole_coupling_size_MHz": 0.103, "highest_NQR_line_MHz": 0.022}, "Mn": {"Vzz_1e21_V_per_m2": -0.1, "asymmetry": 0.0, "Vzz_axis": "along c", "isotope": "55Mn", "quadrupole_coupling_size_MHz": 0.818, "highest_NQR_line_MHz": 0.246}, "Fe1": {"Vzz_1e21_V_per_m2": -0.05, "asymmetry": 0.0}, "Fe2": {"Vzz_1e21_V_per_m2": 0.66, "asymmetry": 0.08}, "Fe3": {"Vzz_1e21_V_per_m2": -1.46, "asymmetry": 0.05}, "O1": {"Vzz_1e21_V_per_m2": 11.7, "asymmetry": 0.01, "isotope": "17O", "quadrupole_coupling_size_MHz": 7.22, "highest_NQR_line_MHz": 2.17}, "O2": {"Vzz_1e21_V_per_m2": 13.3, "asymmetry": 0.04, "isotope": "17O", "quadrupole_coupling_size_MHz": 8.23, "highest_NQR_line_MHz": 2.47}, "O3": {"Vzz_1e21_V_per_m2": 13.2, "asymmetry": 0.01, "isotope": "17O", "quadrupole_coupling_size_MHz": 8.14, "highest_NQR_line_MHz": 2.44}, "O4": {"Vzz_1e21_V_per_m2": 11.7, "asymmetry": 0.05, "isotope": "17O", "quadrupole_coupling_size_MHz": 7.21, "highest_NQR_line_MHz": 2.16}, "O5": {"Vzz_1e21_V_per_m2": 13.0, "asymmetry": 0.06, "isotope": "17O", "quadrupole_coupling_size_MHz": 8.02, "highest_NQR_line_MHz": 2.4}, "O6": {"Vzz_1e21_V_per_m2": 12.8, "asymmetry": 0.04, "isotope": "17O", "quadrupole_coupling_size_MHz": 7.92, "highest_NQR_line_MHz": 2.38}}}, "ground_state": {"method": "r²SCAN+U", "program": "dft", "energy_above_hull_meV_per_atom": 13, "magnetic_order": "ferromagnetic"}, "notes_on_the_results": {"notes": ["At Mn, a coarser mesh of k-points changes the gradient by 7%.", "By Löwdin's projections, Mn's d orbitals hold 4.99 electrons, and dxy + dx²−y² − (dxz + dyz)/2 − dz² is +0.01, with z along the axis of Vzz. These counts move charge from anions to cations, so they compare only between sites with like neighbours, and to about 0.03 electron. A positive imbalance makes Vzz more positive, but uneven p orbitals, which aren't counted, often outweigh it.", "At Sr1, Sr2, Sr3, Ca, Fe1, Fe2, Fe3, O1, O2, O3, O4, O5 and O6, a coarser mesh of k-points may change the gradient by up to a quarter, or by 0.04 × 10²¹ V/m² where it is small.", "The remaining notes are on the crystal's structure and ground state.", "The Fe ions lie on a symmetry axis and, by a rough count from the net moment, may have their d level partly filled, and no run started from a Jahn–Teller distortion that alternates from ion to ion. So r²SCAN+U could have missed a gap that needs such a distortion, or an order of the orbitals or charges.", "The electrons with a U may settle in several states, and this is the lowest that a search found in this cell.", "The crystal comes out as a metal with its U, which suits insulators: a U favours moments, and an order of charges or orbitals that would open a gap can be missed."]}, "run_times": {"this_property": ["r²SCAN+U single point with electric field gradients, 2 runs (40 atoms, spin-polarised): 1.8 min (128 k-points) and 2.6 min (256 k-points) on 16 vCPUs (AMD EPYC).", "r²SCAN+U single point (40 atoms, 256 k-points, spin-polarised): 4.0 min on 16 vCPUs (AMD EPYC).", "Together these used 2.3 vCPU-hours."]}}